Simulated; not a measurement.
{"formula": "LaHfTiIr2", "space_group": "I-4m2", "property": "Mössbauer parameters", "of": {"nucleus": "193Ir"}, "method": {"name": "r²SCAN", "program": "dft", "known_error": "These runs use's own PAW data, which differ from the ground state's."}, "notes": ["Spin–orbit coupling is left out, which can move the gradients at and beside Hf and Ir. In our tests it moved some heavy elements' by next to nothing, and Bi's in Bi₂Se₃ by over half."], "structure": {"cell": {"a": 4.402, "c": 10.976}, "sites": [["La", "2a", 0, 0, 0], ["Hf", "2c", 0, 0.5, 0.25], ["Ti", "2d", 0, 0.5, 0.75], ["Ir", "4e", 0, 0, 0.379]], "relaxed_in": "r²SCAN", "starting_structure": "a calculated one from the Alexandria database"}, "values": {"sites": {"Ir": {"isomer_shift_mm_per_s": 2.69, "quadrupole_splitting_mm_per_s": -3.42, "Vzz_1e21_V_per_m2": -22.1, "asymmetry": 0.12, "Vzz_axis": "along c (towards a neighbouring Ir)"}}}, "ground_state": {"method": "r²SCAN", "program": "dft", "energy_above_hull_meV_per_atom": 20, "magnetic_order": "none"}, "notes_on_the_results": {"notes": ["The parameters are for atoms at rest. Velocities are for the γ ray of 73 keV. The splitting has the sign of eQVzz, for the ground level's tabulated quadrupole moment Q of +751 mb (Stone, IAEA, INDC(NDS)-0833, 2021).", "By Löwdin's projections in the DFT code, Ir's d orbitals hold 8.01 electrons, and dxy + dx²−y² − (dxz + dyz)/2 − dz² is +0.03, with z along the axis of Vzz. These counts move charge from anions to cations, so they compare only between sites with like neighbours, and to about 0.03 electron. A positive imbalance makes Vzz more positive, but uneven p orbitals, which aren't counted, often outweigh it.", "The isomer shift is against Ir metal, from the density at the nucleus by a straight line that is fitted to the measured shifts of 7 sites. So few sites make the known error itself unsure, and five of them are complex ions, which we calculated in salts of our own choice."]}, "run_times": {"this_property": ["r²SCAN single point with electric field gradients (5 atoms, 4,000 k-points): 2.5 min on 4 vCPUs (Intel Xeon).", "r²SCAN single point with electric field gradients on a coarser k-mesh as a check (5 atoms, 1,600 k-points): 66 s on 4 vCPUs (Intel Xeon).", "r²SCAN single point (5 atoms, 864 k-points): 32 s on 4 vCPUs (AMD EPYC).", "Together these used 17 vCPU-minutes."]}}